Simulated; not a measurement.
{"formula": "HfRh4", "space_group": "I4/m", "property": "orbital make-up of the electronic states", "method": {"name": "r²SCAN, with Löwdin's projections of the states", "program": "our DFT code", "known_error": "In our tests on 61 crystals, our DFT code and VASP agreed within 0.05 eV on a centre and 1 point on a share nine times in ten, but another choice of orbitals often changes a share by 10 to 60% of itself, and typically moves a centre by 0.1 eV, or by 0.3 for an early metal's d and 0.7 for a metal's p."}, "notes": ["Our DFT code projects the states on free atoms' orbitals, made orthogonal by Löwdin's method, and our own script averages over energy, so counts and shares are approximate.", "A shell's centre is the mean energy of the middle 80% of its filled states, over all its element's atoms, and its marks are the means around their 10% and 90% points. Its count includes its share of the bonds, so a formally empty shell has one too.", "Energies are from the Fermi level, and states are counted down to −12 eV, or −17 for Hf 5d. A shell may have gaps between its marks, so its centre is a mean and needn't be a level. Weight in a distant band can pull a mark far out, and the centre too.", "Densities of states are of both spins, and are converged to about 5%, except beside narrow peaks and in dips. Those at the Fermi level are averaged over about 0.1 eV, so beside a steep edge they take in its tail.", "The rest of the states lies in shells that aren't named, such as most elements' outer s, or in no orbital, as between the atoms. Most metals' empty p shells aren't projected on, so their neighbours' counts and shares take in part of that weight.", "These states are calculated without spin–orbit coupling, which would split Hf 5d."], "structure": {"cell": {"a": 6.144, "c": 3.943}, "sites": [["Hf", "2a", 0, 0, 0], ["Rh", "8h", 0.1928, 0.3997, 0]], "relaxed_in": "r²SCAN", "starting_structure": "a calculated one from the Alexandria database"}, "values": {"filled_shells": {"Hf 5d": {"electrons_per_atom": 2.8, "centre_eV": -3.06, "lower_mark_eV": -5.1, "upper_mark_eV": -0.7}, "Rh 4d": {"electrons_per_atom": 8.2, "centre_eV": -2.79, "lower_mark_eV": -4.9, "upper_mark_eV": -0.7}}, "states_at_the_fermi_level_per_eV_per_atom": 0.72, "mean_states_per_eV_per_atom_in_ranges_from_the_fermi_level": {"−1.5 to 0 eV": 1.22, "−0.3 to 0 eV": 0.88, "0 to 0.3 eV": 0.8, "0 to 1.5 eV": 0.79}, "shares_at_the_fermi_level_percent": {"Rh 4d": 89, "Hf 5d": 6, "the rest": 5}, "states_at_the_fermi_level_per_eV_per_atom_of_its_element": {"Hf 5d": 0.21, "Rh 4d": 0.8}}, "ground_state": {"method": "r²SCAN", "program": "our DFT code", "energy_above_hull_meV_per_atom": 97, "magnetic_order": "none"}, "notes_on_the_results": {"notes": ["Within 1.5 eV of the Fermi level the density of states, per eV and atom and averaged over about 0.1 eV, is highest (1.59) at the lower end of that range. Within 1.5 eV of the Fermi level it is lowest (0.43) at the upper end of that range."]}, "run_times": {"this_property": ["Our DFT code, r²SCAN single point with density of states (5 atoms, 11×11×11 k-mesh, 20×20×20 k-mesh for the density of states): 32 s on 16 vCPUs (Intel Xeon)."]}}